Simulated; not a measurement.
{"formula": "Y3Cu3Sb4", "space_group": "I-43d", "property": "point defect", "of": {"defect": "Mg on Y's site"}, "method": {"name": "HSE06 supercell at one k-point, with the atoms held where r²SCAN left them after a search in PBEsol, and corrected for its size", "program": "VASP 6.6.1, with our DFT code for the band gap and the permittivities, and pydefect 0.10.1 for the correction"}, "notes": ["Charges from +1 to −1 were calculated, in a supercell of 60 atoms whose images lie 9.6 Å apart. There, at one mean-value k-point, away from Γ, VASP relaxed eight defect structures with PBEsol, and then, with r²SCAN, the best at each charge that the defect held. A relaxation stops, often at its first step in the second functional, once it is predicted to gain under 4 meV more in the first or 8 meV in the second, and that gain is counted. One that runs out of steps may have up to 50 meV left. The size correction (after Kumagai and Oba) uses a static permittivity of 28, from our DFT code's perturbation theory with r²SCAN. That functional gives this crystal a direct gap of only 0.48 eV, so the permittivity is a rough one, from a coarse k-mesh that avoids the points of high symmetry.", "Only the nearest neighbours are listed, so longer bonds may be left out.", "A shallow level's depth isn't the hybrid's own, since the model takes its mass and permittivity from the study in r²SCAN."], "caution": "Some of these results are doubtful; see the notes after them.", "values": {"host_band_gap_eV": 0.63, "stable_charges": [0, -1], "transition_levels": [{"charges": "0/-1", "above_valence_band_eV": 0.01, "below_conduction_band_eV": 0.61, "kind": "shallow acceptor"}]}, "structure": {"cell": {"a": 9.569}, "sites": [["Y", "12a", 0.375, 0, 0.25], ["Cu", "12b", 0.875, 0, 0.25], ["Sb", "16c", 0.0782, 0.0782, 0.0782]], "relaxed_in": "r²SCAN", "starting_structure": "a calculated one from the Materials Project"}, "ground_state": {"method": "r²SCAN", "program": "our DFT code", "energy_above_hull_meV_per_atom": 8, "magnetic_order": "none"}, "notes_on_the_results": {"notes": ["VASP then ran HSE06 on two of the defect's structures and on the perfect cell, with the atoms held. Those are the states that were stable in r²SCAN or might become so, and the hybrid hasn't tested any other charge. The valence-band top is the perfect cell's highest level, moved by r²SCAN's step from its k-point to the true top, and the gap of 0.6 eV is HSE06's by our DFT code. These values leave out spin–orbit coupling, which narrows the ground state's gap by 0.09 eV.", "As the Fermi level rises through the gap, the defect's charge goes from 0 to −1. (0/−1) is shallow: no deeper state of its hole was found, and a hydrogen-like model with a calculated band mass of 0.74 free-electron masses binds it by roughly 0.013 eV. No positive state was found to be stable in the gap.", "Counting from the valence-band top, the study from r²SCAN's energies, in the same gap, has (0/−1) shallow, about 0.013 eV from the valence-band top by a hydrogen-like model.", "At a charge of −1, it has 4 Cu at 2.85 Å and 8 Sb at 3.24 to 3.42 Å, where Y had 4 Cu at 2.93 Å and 8 Sb at 3.26 to 3.37 Å.", "In HSE06 some of the charge is in a band at a charge of 0, so that state is left out.", "These further numbers aren't settled. A state at a charge of 0 isn't counted, since some of the charge is in a band. If it is counted, then by HSE06's own states, at 0 and −1, (0/−1) lies 0.08 eV above the valence-band top. The energy of so spread a hole depends on the cell. At its one k-point, the perfect crystal's highest filled level lies 0.15 eV below the valence-band top, and the hole gains up to 0.10 eV by exchange with itself.", "The remaining notes are on the crystal's structure and ground state.", "In r²SCAN, a gap as narrow as this crystal's is often half the real one, or less."], "on_the_method": {"known_error": "Only two deep acceptors' levels were checked, which were 0.06 and 0.13 eV deeper than measured."}}, "run_times": {"this_property": ["Our DFT code, r²SCAN single point (20 atoms, 3×3×3 k-mesh): 8 s on 4 vCPUs (Intel Xeon 6975P-C).", "Our DFT code, HSE06 single point with band energies (20 atoms, 32 k-points, bands at 1 k-point): 2.5 min on 16 vCPUs (AMD EPYC).", "Our DFT code, r²SCAN single point with band energies (20 atoms, 4×4×4 k-mesh, bands at 4 k-points): 22 s on 4 vCPUs (AMD EPYC).", "Our DFT code, r²SCAN DFPT permittivity and Born charges with their ground state (20 atoms, 3×3×3 k-mesh): 4.9 min on 16 vCPUs (AMD EPYC).", "Our DFT code, r²SCAN DFPT Γ-point phonons with their ground state (20 atoms, 3×3×3 k-mesh): 21 min on 16 vCPUs (AMD EPYC).", "pydefect, finite-size charge corrections, 8 runs: 2 to 4 s each on 4 vCPUs, summing to 18 s.", "Its runs, timed or not, include those on the perfect crystal, and the semilocal search for the defect's structures."]}}